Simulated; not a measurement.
{"subject": "Diffusion of one Ag adatom on bare TiN(100)", "series": ["Adatoms on bare TiN(100), in which the adatom changes", "Ag adatoms on bare faces of compounds and semiconductors, in which the substrate changes"], "substrate": "The cell has Ti₃₆N₃₆ and one adatom, in 8.96 × 8.96 Å at 90°, and is 21.9 Å high. The slab was cut from the bulk crystal, with 4 atomic layers. The lowest 2 are held at the bulk's places. Its lattice constants are r²SCAN+rVV10's. The clean slab was relaxed in each semilocal method, also from one random shake, which found nothing lower by over 0.02 eV.", "method": {"r²SCAN+rVV10": "Plane-wave PAW in the DFT code, with a cutoff of 510 eV (the middle of a smooth one), 4 × 4 k-points shifted off Γ, Gaussian smearing of 0.15 eV extrapolated to zero, and a dipole correction. Sites and saddles were run without spin, unless a test of each found a lower magnetic state. Each site and saddle is converged to 0.03 eV/Å on DFT's own forces, and each saddle's DFT curvature along its path is negative or nearly zero, unless a doubt says otherwise. Forces had an SCF tolerance of 1e-6 eV an atom, which is looser than the default. Each energy had the default, and the program's search for lower electronic states.", "rev-vdW-DF2": "Converged in the same way in the same cell, with a cutoff of 510 eV. Its points began at r²SCAN+rVV10's, and it had no search of its own for other sites or paths.", "RPBE": "Converged in the same way in the same cell, with a cutoff of 510 eV. r²SCAN+rVV10's points didn't give its barriers, so it had a search of its own, from those paths.", "search": "The learned potential PET-MAD-S v1.6.0, corrected to this case's 19 r²SCAN+rVV10 points, proposed the structures. From 6 unlike places it found 2 sites and traced 4 paths between sites. Exchange with the surface's atoms isn't covered. Every energy here is DFT's, but which sites a saddle joins, and the stability of each point in other directions, rest on that corrected potential.", "left_out": "The energies have no zero-point or thermal part, and no spin–orbit coupling. The cell is neutral, and the surface has no defects but those named."}, "known_errors": ["Against 87 measured barriers on flat faces, mostly of metals, r²SCAN+rVV10's median error is 26% (0.08 eV), more often too high than too low, which misses our mark of 20%. Between cases that share an adatom or a substrate and differ by over 0.1 eV, it has the right order in 169 of 186 pairs, with a mean error of 47% of the mean difference. The measurements have errors too, and those of different laboratories sometimes differ severalfold. Only 9 of them aren't on metals (Ge(001), Si(001), TiO2(110), graphene), and there the median error is 31% (0.09 eV), or 26% in PBEsol.", "Against 26 measured adsorption energies of metal atoms, nearly all on metals, r²SCAN+rVV10's median error is 26% (0.53 eV; always guessing the measured median gives 15%), and it binds too strongly in 21. That misses our mark of 10%.", "A harder search from other starts, begun on another potential, was made for 19 random cases of this sort (4 slower ones, on the less symmetric faces above all, had not ended, and may do worse). It changed 1 of 18 barriers by over 0.03 eV (+0.12 eV), and 3 more had a value in only one of the searches. Rearranged structures are only met by chance, and it met one over 0.1 eV below the usual search's lowest in 4 of those cases. In one its lowest site was 0.1 eV (3%) lower.", "Thicker or wider slabs of this sort weren't tried with an adatom."], "meanings": "An adsorption energy is from the clean slab and the free atom, and is negative where the atom binds. A barrier for hopping is the highest saddle on the lowest route that was found from the adatom's lowest site to a copy of it, less that site's energy. A structure counts as rearranged, and not as a site, if an atom of the slab has left its place, or if the adatom lies over 2 Å below where it would touch the slab from above (by covalent radii).", "doubts": ["Some of these results are doubtful; see the notes after them."], "energies_eV": {"barrier for hopping, in the easiest direction": {"r²SCAN+rVV10": 0.037, "rev-vdW-DF2": 0.029, "RPBE": 0.04}, "adsorption energy": {"r²SCAN+rVV10": -1.54, "rev-vdW-DF2": -1.442, "RPBE": -0.964}}, "agreement_between_methods": ["The barrier for hopping spans 0.011 eV among these 3 methods, or 31% of their mean size.", "The adsorption energy spans 0.576 eV among these 3 methods, or 44% of their mean size.", "They agree on the sign of each energy that more than one of them gives."], "rates_per_second": {"about": "At 25, 100, 250 and 400 °C, for crossing one copy of that saddle from the site that its barrier counts from, by transition-state theory with no tunnelling or recrossing. Every method takes r²SCAN+rVV10's prefactors, which treat the adatom alone, on a held slab, as a quantum harmonic oscillator. The prefactors haven't been checked against measurements, and an error of 0.1 eV in a barrier changes a rate 49-fold at 25 °C and 5.6-fold at 400 °C.", "hopping, in the easiest direction": {"prefactor": "1.4e12, 1.4e12, 1.4e12, 1.4e12 (from vibrations of 0.9, 0.9 and 2.7 THz at the site, and 0.5 and 3.0 THz across the saddle)", "note": "The barrier is under 3 kT from 25 °C in r²SCAN+rVV10, rev-vdW-DF2 and RPBE. The motion is then no longer by separate hops, and the rate is only a scale.", "r²SCAN+rVV10": "3.3e11, 4.4e11, 6.2e11, 7.4e11", "rev-vdW-DF2": "4.5e11, 5.7e11, 7.4e11, 8.5e11", "RPBE": "3.0e11, 4.0e11, 5.8e11, 7.0e11", "fastest_over_slowest": "1.5, 1.4, 1.3, 1.2"}}, "routes_in_r²SCAN+rVV10": {"barrier for hopping, in the easiest direction": "Routes of this height span the whole plane. On the corrected potential one of them has 2 moves, of 1.5 and 1.5 Å, and advances by (3.0, 0.0) Å."}, "sites_and_saddles_in_r²SCAN+rVV10": {"lowest site": {"nearest_neighbours_A": "2 Ti at 2.88", "height_over_the_clean_slab's_outermost_atom_A": 2.4, "most_displaced_atom_of_the_slab": "N, by 0.09 Å", "adatom's_Bader_charge_e": -0.39, "adatom's_Hirshfeld_moment_muB": 0.0, "change_in_the_work_function_eV": 0.85, "atoms_around_the_adatom_A": "Ag 0.00 0.00 0.00; Ti 0.00 1.48 -2.47; Ti 0.00 -1.48 -2.47; N -1.53 0.00 -2.49; N 1.53 0.00 -2.49; N -1.50 2.99 -2.41; N -1.50 -2.99 -2.41; N 1.50 2.99 -2.41; N 1.50 -2.99 -2.41"}, "saddle of the hop": {"energy_over_the_lowest_site_eV": 0.037, "nearest_neighbours_A": "1 Ti at 2.67", "height_over_the_clean_slab's_outermost_atom_A": 2.6, "most_displaced_atom_of_the_slab": "Ti, by 0.13 Å", "adatom's_Bader_charge_e": -0.41, "adatom's_Hirshfeld_moment_muB": 0.0, "change_in_the_work_function_eV": 0.88, "adatom's_rough_share_of_the_motion_along_the_path": 0.99, "atoms_around_the_adatom_A": "Ag 0.00 0.00 0.00; Ti 0.49 0.02 -2.62; N -1.02 -1.49 -2.65; N -1.02 1.54 -2.65; N 1.99 -1.48 -2.62; N 1.99 1.52 -2.62; Ti -2.49 0.02 -2.72; Ti 0.49 -2.96 -2.74; Ti 0.49 3.01 -2.74"}}, "in_the_other_searches": {"RPBE": {"lowest site": {"nearest_neighbours_A": "1 Ti at 2.79", "size_of_the_adatom's_moment_muB": 0.0}, "saddle of the easiest hop": {"nearest_neighbours_A": "1 Ti at 2.96, 1 N at 3.09, 1 N at 3.10, 1 Ti at 3.17", "size_of_the_adatom's_moment_muB": 0.0}}}, "clean_surface": {"work_function_eV": {"r²SCAN+rVV10": 2.79, "rev-vdW-DF2": 3.18, "RPBE": 2.71}, "top_layer's_d_band_centre_from_the_Fermi_level_eV": {"r²SCAN+rVV10": {"Ti": 0.83}}}, "free_atom": {"moment_muB": {"r²SCAN+rVV10": 1.0, "rev-vdW-DF2": 1.0, "RPBE": 1.0}}, "notes_on_the_results": {"doubts": ["For the lowest site and saddle of the hop, the program warned in r²SCAN+rVV10 that some electron density remains in the middle of the vacuum.", "For the lowest site, saddle of the hop and clean slab, the program warned in r²SCAN+rVV10 that it couldn't rule out a lower magnetic state.", "For the lowest site and saddle of the hop, the program warned in rev-vdW-DF2 that some electron density remains in the middle of the vacuum.", "For the lowest site and saddle of the hop, the program warned in RPBE that some electron density remains in the middle of the vacuum."]}, "run_times": ["r²SCAN+rVV10 relaxation of a clean slab (72 atoms): 568 s on 16 vCPUs (AMD EPYC).", "search for sites and paths on the learned potential PET-MAD-S v1.6.0 (73 atoms): 70 s on 8 vCPUs (AMD EPYC).", "r²SCAN+rVV10 single points that steer the search in the DFT code, 3 runs (73 atoms): 115 to 397 s each on 16 vCPUs (Intel Xeon).", "search for sites and paths on the learned potential PET-MAD-S v1.6.0, corrected to the DFT points so far, 5 runs (73 atoms): 112 to 209 s each on 8 vCPUs (AMD EPYC).", "r²SCAN+rVV10 points that settle a minimum, and its search for lower states, in the DFT code, 2 runs (73 atoms): 778 to 5,145 s each on 16 vCPUs (AMD EPYC, Intel Xeon).", "r²SCAN+rVV10 points that settle a saddle, and its search for lower states, in the DFT code, 2 runs (73 atoms): 1,406 to 1,573 s each on 16 vCPUs (Intel Xeon 6975P-C).", "r²SCAN+rVV10 single point of a clean slab, with the search for lower states, in the DFT code (72 atoms): 603 s on 16 vCPUs (AMD EPYC).", "r²SCAN+rVV10 states of a free atom in the DFT code (1 atoms): 31 s on 8 vCPUs (AMD EPYC).", "r²SCAN+rVV10 single points for the adatom's vibrations in the DFT code, 2 runs (73 atoms): 271 to 327 s each on 16 vCPUs (AMD EPYC, Intel Xeon 6975P-C).", "rev-vdW-DF2 relaxation of a clean slab, 2 runs (72 atoms): 22 to 269 s each on 16 vCPUs (AMD EPYC).", "rev-vdW-DF2 single point of a clean slab, with the search for lower states, in the DFT code (72 atoms): 230 s on 16 vCPUs (AMD EPYC).", "rev-vdW-DF2 states of a free atom in the DFT code (1 atoms): 23 s on 8 vCPUs (AMD EPYC).", "rev-vdW-DF2 points that settle a minimum, and its search for lower states, in the DFT code, 2 runs (73 atoms): 463 to 647 s each on 16 vCPUs (AMD EPYC 9755, Intel Xeon).", "rev-vdW-DF2 points that settle a saddle, and its search for lower states, in the DFT code (73 atoms): 289 s on 16 vCPUs (AMD EPYC).", "RPBE relaxation of a clean slab, 2 runs (72 atoms): 26 to 219 s each on 16 vCPUs (AMD EPYC).", "RPBE single point of a clean slab, with the search for lower states, in the DFT code (72 atoms): 207 s on 16 vCPUs (AMD EPYC).", "RPBE states of a free atom in the DFT code (1 atoms): 11 s on 8 vCPUs (AMD EPYC).", "RPBE points that settle a minimum, and its search for lower states, in the DFT code, 2 runs (73 atoms): 246 to 450 s each on 16 vCPUs (AMD EPYC, Intel Xeon).", "RPBE points that settle a saddle, and its search for lower states, in the DFT code (73 atoms): 700 s on 16 vCPUs (AMD EPYC 9755).", "RPBE single points that steer the search in the DFT code (73 atoms): 103 s on 16 vCPUs (Intel Xeon)."]}